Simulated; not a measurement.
{"formula": "ZnMnGeO4", "space_group": "Pnma", "property": "altermagnetism and spin splitting", "method": {"name": "r²SCAN+U (U = 1.7 eV on Mn)", "program": "dft", "known_error": "Its classing of a given order agreed with a second analysis for all 137 antiferromagnets in our tests, so it is as sure as the calculated order and structure."}, "notes": ["In the calculated order, spins are opposed in all of the Mn–Mn pairs at 4.01 Å and in none at 4.97 Å. The real crystal's pattern can be another.", "The remaining notes are on the crystal's structure and ground state.", "In our tests on oxides of divalent Mn or Ni, the gap in r²SCAN with a U was mostly too narrow, by up to 1.8 eV.", "r²SCAN+U can choose the wrong magnetic order, or give one to a crystal that really has none."], "values": {"is_altermagnet": false, "largest_spin_moment_within_a_sphere_μB": 4.24, "best_other_order_less_best_altermagnet_meV_per_magnetic_atom": -2.3}, "structure": {"cell": {"a": 10.696, "b": 6.187, "c": 4.971}, "sites": [["Zn", "4a", 0, 0, 0], ["Mn", "4c", 0.2231, 0.25, 0.489], ["Ge", "4c", 0.4094, 0.25, 0.9307], ["O", "4c", 0.0577, 0.25, 0.7363], ["O", "4c", 0.4115, 0.25, 0.2805], ["O", "8d", 0.1596, 0.5255, 0.2686]], "relaxed_in": "r²SCAN+U (U = 1.7 eV on Mn)", "starting_structure": "a calculated one from the Materials Project"}, "ground_state": {"method": "r²SCAN+U", "program": "dft", "energy_above_hull_meV_per_atom": 23, "magnetic_order": "antiferromagnetic"}, "notes_on_the_results": {"notes": ["It isn't an altermagnet, since an inversion takes one spin's atoms to the other's, which makes the two spins' bands the same at every k-point. Of the orders that were searched, the best altermagnet lies 2.3 meV per Mn higher. That compares the best order of each sort on the structure and k-points of the search's rougher runs, and so leaves out what each gains by relaxing."]}}